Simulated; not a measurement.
{"formula": "AgP2HS6", "space_group": "C2/c", "property": "relaxed structure and formation energy", "method": {"name": "r²SCAN", "program": "dft", "known_error": "On compounds other than oxides and halides in our tests, it missed measured formation enthalpies by 0.06 eV per atom and volumes by 1.6% on average. Its competing phases and elements may have used any of our builds. Put on one zero, their energies agreed within 0.13 meV per atom in nine of ten, but about one magnetic run in fifty ended in another state."}, "notes": ["A learned potential took the relaxation's first steps, and DFT finished it. No distortion of lower symmetry was looked for, except any that an order of spins or orbitals brings, so the crystal may be unstable against one.", "The hull is built from a list of measured and predicted phases of these elements, in the same method. Most of those were relaxed by a learned potential and then loosely by DFT, which in a few left the potential's cell as it was.", "In our tests the cohesive energies of 22 transition metals missed by 0.4 eV per atom on average, and a compound carries its elements' errors in proportion.", "A label such as S1 counts that element's sites, in the structure's order.", "Our list of phases has no other structure of this formula, so none was compared.", "r²SCAN puts Cu's and Ag's filled d levels too high, so such a compound's gap is typically 0.6 to 1.1 eV too narrow, and can close."], "structure": {"cell": {"a": 12.362, "b": 13.31, "c": 5.641, "beta": 114.54}, "sites": [["Ag", "4e", 0, 0.2239, 0.25], ["P", "8f", 0.2182, 0.4233, 0.6949], ["H", "4e", 0, 0.6704, 0.25], ["S", "8f", 0.1113, 0.0888, 0.1021], ["S", "8f", 0.1197, 0.2993, 0.7025], ["S", "8f", 0.1488, 0.4422, 0.2808]], "relaxed_in": "r²SCAN", "before_relaxation": {"source": "a calculated one from the Alexandria database", "space_group": "C2/c", "cell": {"a": 12.394, "b": 13.551, "c": 5.695, "beta": 114}, "sites": [["Ag", "4e", 0, 0.2248, 0.25], ["P", "8f", 0.2187, 0.4237, 0.6957], ["H", "4e", 0, 0.6691, 0.25], ["S", "8f", 0.1111, 0.0891, 0.1054], ["S", "8f", 0.1189, 0.301, 0.6982], ["S", "8f", 0.1491, 0.4442, 0.2856]]}}, "values": {"formation_energy_eV_per_atom": -0.168, "energy_above_hull_meV_per_atom": 60, "cohesive_energy_eV_per_atom": 3.14, "band_gap_eV": 2.07, "gap_is_direct": false, "least_direct_gap_eV": 2.34, "density_g_per_cm3": 2.86, "volume_Å3_per_atom": 21.11, "magnetic_order": "none", "dimensions_of_bonding": 3, "is_polar": false, "nearest_neighbours_Å": {"H–S": 1.66, "P–S": 1.94, "Ag–S": 2.56}, "neighbours": {"Ag": "4 S (2 at 2.56 and 2 at 2.60 Å) [AgS₄, with angles of 93, 97, 115 and 134°]", "P": "4 S at 1.94 to 2.14 Å", "H": "2 S at 1.66 Å (152° apart)", "S1": "1 P at 1.94 Å and 1 Ag at 2.60 Å (P–S–Ag 117°)", "S2": "1 H at 1.66 Å, 1 P at 2.06 Å and 1 Ag at 2.56 Å (P–S–Ag 113°)", "S3": "2 P at 2.13 and 2.14 Å (109° apart)"}, "lowest_mixture_of_other_formulas": [{"formula": "P4S10", "space_group": "P-1", "share_of_atoms": 0.408, "formation_energy_eV_per_atom": -0.221, "structure_is_from": "the Materials Project"}, {"formula": "Ag4P2S7", "space_group": "C2/c", "share_of_atoms": 0.325, "formation_energy_eV_per_atom": -0.259, "structure_is_from": "the Materials Project"}, {"formula": "PH3S4", "space_group": "P2_1/c", "share_of_atoms": 0.267, "formation_energy_eV_per_atom": -0.201, "structure_is_by_analogy": true}], "energy_above_that_mixture_meV_per_atom": 60}, "notes_on_the_results": {"notes": ["Through its 4 S, Ag shares corners with 4 P. Through its 4 S, P shares corners with 2 Ag and 2 P (P–S–P 109°).", "The formation energy is relative to fcc Ag, black P (measured enthalpies usually start from red P or else from white P, which lies higher), H₂ molecules and orthorhombic S₈.", "No moments survive from a start with parallel spins.", "The band gap is indirect, from a point near k = (0.34, 0.06, 0.1) to a point near k = (0.21, 0.03, −0.44). The least direct gap lies at a point near k = (0.28, 0, −0.5). Here k is in the reciprocal axes of the conventional cell."]}, "run_times": {"relaxation_and_ground_state": ["The learned potential PET-MAD, first guess at the structure, which DFT may not use (20 atoms): 8 s on 4 vCPUs (AMD EPYC).", "r²SCAN single point (20 atoms, 24 k-points, spin-polarised): 26 s on 4 vCPUs (Intel Xeon).", "r²SCAN single point (20 atoms, 90 k-points): 11 s on 16 vCPUs (Intel Xeon).", "r²SCAN relaxation (20 atoms, 24 k-points, 9 steps): 20 s on 16 vCPUs (Intel Xeon).", "r²SCAN single point with band energies, 3 runs (20 atoms, 24 k-points): from 9 s (bands at 49 k-points) to 16 s (bands at 30 k-points) on 16 vCPUs (Intel Xeon), summing to 39 s.", "Together these used 21 vCPU-minutes."]}}